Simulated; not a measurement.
{"title": "NH₂* + H* → NH₃(g), at two neighbouring top atoms (Ga–NH₂ and Ga–H) on otherwise H-covered GaN(0001), strained by +1.5% in its plane", "sort": "recombinative desorption", "process": "epitaxy on GaN from the vapour, or its doping, pretreatment or contamination", "equation": "NH₂* + H* → NH₃(g)", "surface": "H-covered GaN(0001), strained by +1.5% in its plane: the face that ends in Ga. Three top atoms in four bear H, except at the reacting site. The site is two neighbouring top atoms (Ga and Ga), of which the first bears NH₂ and the second H. In the equation, * marks a group on the surface.", "series": [{"series": "recombinative desorption, as the strain changes (reaction: NH₂* + H* → NH₃(g); crystal: GaN; face: (0001); cover of the other sites: H; at two neighbouring top atoms (Ga–NH₂ and Ga–H), with one top atom in four uncovered)", "what_changes": "the strain", "here": "strained by +1.5% in its plane"}, {"series": "recombinative desorption, as the reaction changes (crystal: GaN; face: (0001); cover of the other sites: H; site: two neighbouring top atoms; strain: strained by +1.5% in its plane)", "what_changes": "the reaction", "here": "NH₂* + H* → NH₃(g), at two neighbouring top atoms (Ga–NH₂ and Ga–H), with one top atom in four uncovered"}], "method": {"slab": "The slab has 8 atomic layers, and was built, before its strain, at the bulk's r²SCAN+rVV10 lattice constants. Its lowest two layers are held, as is the underside's ending of H on three dangling bonds in four and BF₃ on the fourth. The top's reconstruction and cover were chosen, and weren't tested against others. For this record DFT relaxed all but the 45 held atoms of the slab's 128 (Ga₄₈B₃N₄₉H₁₉F₉), in a periodic cell of 11.17 by 11.17 Å at 120° (1.08 nm²) that is 25 Å high.", "dft": "Plane-wave PAW DFT in our DFT code, with a cutoff of 570 eV (around which the plane waves fade out), a 2×2 mesh of k-points shifted from Γ by 0.5 and 0.5 of a step, Gaussian smearing of 0.02 eV and a dipole correction. Each gas is one molecule in a box, at the same cutoff. Structures were converged on r²SCAN+rVV10's own forces, to 0.03 eV/Å unless a doubt says otherwise, by our optimiser, in which a learned potential only chooses the next point. Each energy is then a single point with a search for lower electronic states, magnetic ones included. The values in HSE06-D3(BJ), rev-vdW-DF2 and RPBE are such single points on r²SCAN+rVV10's structures, and not those methods' own minima or saddles. RPBE has no dispersion term, so can put a state that dispersion binds, as it does a large adsorbed molecule, far too high.", "search": "Paths were searched with the potential PET-MAD (PET-MAD-S 1.6, learned from r²SCAN without spin), with D3(BJ) added. From 1 choice of reacting atoms it relaxed 95 poses with the bonds half made, tried to climb from 1 of them to saddles, and drove the bonds from 10 other starts, and found 11 paths, repeats included. One of the lowest paths was then tried in DFT. Each saddle has a negative curvature in DFT, and was followed down on both sides. A lower path, or another reaction altogether, may exist.", "zero_point_terms": "They are harmonic, from the vibrations of 11 atoms at and around the reacting bonds, with all the others held. Each is for r²SCAN+rVV10's own states, and needn't suit a method whose value is between others."}, "known_errors": ["This sort of step missed our check against measurements. Against 6 measured barriers to the desorption of H₂ from Si, Ge and diamond, and of HCl and HBr from Ge, with zero-point terms added and the lowest of our mechanisms for each, r²SCAN+rVV10 was off by 0.33 eV on average (15% of their mean size), and too high in 4. On the same structures the error was 0.34 eV (15%) in HSE06-D3(BJ), 0.43 eV (19%) in rev-vdW-DF2, 0.49 eV (21%) in RPBE. Of 8 differences over 0.3 eV between those cases, r²SCAN+rVV10 had the right sign in 8, and was off by 0.63 eV (39%) on average. Most of the references rest on desorption peaks with an assumed prefactor, and are uncertain by about 15%. The largest misses, on diamond, are each for one mechanism. ", "In 94 random steps of this kind, a second search with two to four times the tries found a path more than 0.1 eV lower, or one with no barrier, in 6, where barriers averaged 1.0 eV. Six slower ones hadn't ended, and neither search can find a mechanism that wasn't among its routes.", "On our structures, mostly of non-metals, VASP's single points repeated 133 of r²SCAN+rVV10's barriers to 0.008 eV on average (1% of their mean size), and 159 reaction energies to 0.012 eV (1%). A finer k-mesh moved such values by under 0.01 eV on average (under 1%), and by 0.17 eV at most.", "Energies are electronic ones, extrapolated to no smearing, with no zero-point, thermal or entropy terms and no spin–orbit coupling. They hold for this slab and coverage, and the slab's size wasn't varied for this case."], "doubts": ["Some of these results are doubtful; see the notes after them."], "reacting_bonds": {"site_and_mechanism": "the two groups join and leave", "bonds_to_form": ["N126–H125"], "bonds_to_break": ["Ga3–H125"], "bonds_free_to_break_or_stay": ["Ga6–N126"]}, "outcome": "One saddle was found on the path. The path's largest rise is from the surface before the step to the products apart.", "values": [{"quantity": "barrier", "definition": "The energy of the saddle less that of the surface before the step. The path itself starts 0.21 eV above the latter, and no barrier between those two was calculated.", "eV": {"r²SCAN+rVV10": 1.53, "HSE06-D3(BJ)": 1.6, "rev-vdW-DF2": 1.36, "RPBE": 1.32}, "agreement": "The slab's 3 methods with dispersion span 0.24 eV, or 16% of r²SCAN+rVV10's value.", "zero_point_term_to_add_eV": {"r²SCAN+rVV10": -0.09}}, {"quantity": "reverse barrier", "definition": "The energy of the saddle less that of the path's end.", "eV": {"r²SCAN+rVV10": 0.49, "HSE06-D3(BJ)": 0.57, "rev-vdW-DF2": 0.53, "RPBE": 0.55}, "agreement": "The slab's 3 methods with dispersion span 0.08 eV, or 16% of r²SCAN+rVV10's value.", "zero_point_term_to_add_eV": {"r²SCAN+rVV10": -0.18}}, {"quantity": "largest rise", "definition": "Each method's own largest rise from one state to a later one, between the reactants and the products, among the states that it calculated. In r²SCAN+rVV10 it's from the surface before the step to the products apart.", "eV": {"r²SCAN+rVV10": 2.77, "HSE06-D3(BJ)": 2.85, "rev-vdW-DF2": 2.55, "RPBE": 1.97}, "agreement": "The slab's 3 methods with dispersion span 0.30 eV, or 11% of r²SCAN+rVV10's value.", "zero_point_term_to_add_eV": {"r²SCAN+rVV10": -0.04}}, {"quantity": "reaction energy", "definition": "The energy of the products apart less that of the surface before the step. It's negative where the step releases energy. The surface after is the lowest of 2 relaxed forms.", "eV": {"r²SCAN+rVV10": 2.77, "HSE06-D3(BJ)": 2.85, "rev-vdW-DF2": 2.55, "RPBE": 1.97}, "agreement": "The slab's 3 methods with dispersion agree on the sign, and span 0.30 eV, or 11% of r²SCAN+rVV10's value. RPBE, without dispersion, has the same sign as r²SCAN+rVV10.", "zero_point_term_to_add_eV": {"r²SCAN+rVV10": -0.04}}, {"quantity": "reaction energy before anything leaves", "definition": "The energy of the path's end less that of the surface before the step.", "eV": {"r²SCAN+rVV10": 1.04, "HSE06-D3(BJ)": 1.03, "rev-vdW-DF2": 0.83, "RPBE": 0.78}, "agreement": "The slab's 3 methods with dispersion agree on the sign, and span 0.21 eV, or 20% of r²SCAN+rVV10's value. RPBE, without dispersion, has the same sign as r²SCAN+rVV10.", "zero_point_term_to_add_eV": {"r²SCAN+rVV10": 0.09}}, {"quantity": "desorption energy of what leaves", "definition": "The energy of the products apart less that of the path's end. It includes the surface's relaxation afterwards, and no barrier to it was searched for.", "eV": {"r²SCAN+rVV10": 1.73, "HSE06-D3(BJ)": 1.82, "rev-vdW-DF2": 1.71, "RPBE": 1.19}, "agreement": "The slab's 3 methods with dispersion agree on the sign, and span 0.11 eV, or 6% of r²SCAN+rVV10's value. RPBE, without dispersion, has the same sign as r²SCAN+rVV10.", "zero_point_term_to_add_eV": {"r²SCAN+rVV10": -0.13}}], "rate_constants": {"about": "log₁₀ of rates in s⁻¹ over one saddle at one site, by harmonic transition-state theory. Each takes its method's energies, and r²SCAN+rVV10's quantum vibrations of the atoms that the zero-point terms cover, with those under 50 cm⁻¹ raised to that. The spread is that of the methods with dispersion. It isn't the whole error, since tunnelling, other paths, anharmonic motion and the other atoms' entropy are left out. None is given where a barrier is too low for the theory, or from a molecule that the method binds by under 3kT. They haven't been checked against measurements, and aren't rates of growth or etching.", "tables": [{"of": "From the surface before the step over the saddle. The products lie above this saddle, so the whole step can be far slower.", "rates": [{"celsius": 700, "log10_per_second": {"r²SCAN+rVV10": 6.1, "HSE06-D3(BJ)": 5.8, "rev-vdW-DF2": 7.0, "RPBE": 7.2}, "spread_in_decades": 1.2}, {"celsius": 900, "log10_per_second": {"r²SCAN+rVV10": 7.4, "HSE06-D3(BJ)": 7.2, "rev-vdW-DF2": 8.2, "RPBE": 8.4}, "spread_in_decades": 1.0}, {"celsius": 1100, "log10_per_second": {"r²SCAN+rVV10": 8.4, "HSE06-D3(BJ)": 8.1, "rev-vdW-DF2": 9.0, "RPBE": 9.2}, "spread_in_decades": 0.9}]}, {"of": "Backwards from the path's end over the saddle. The molecule can desorb instead, so this doesn't rank gases by how readily they react.", "rates": [{"celsius": 700, "log10_per_second": {"r²SCAN+rVV10": 10.7, "HSE06-D3(BJ)": 10.3, "rev-vdW-DF2": 10.5, "RPBE": 10.4}, "spread_in_decades": 0.4}, {"celsius": 900, "log10_per_second": {"r²SCAN+rVV10": 11.1, "HSE06-D3(BJ)": 10.7, "rev-vdW-DF2": 10.9, "RPBE": 10.8}, "spread_in_decades": 0.4}, {"celsius": 1100, "log10_per_second": {"r²SCAN+rVV10": 11.3, "HSE06-D3(BJ)": 11.0, "rev-vdW-DF2": 11.2, "RPBE": 11.1}, "spread_in_decades": 0.3}]}]}, "states": {"about": "All of these are r²SCAN+rVV10's, unless a key names another method. An atom's number is its place in the cell, and a bonded neighbour is any atom within about 1.3 times the sum of the covalent radii, which at a saddle can be a mere contact. Energies count from the surface before the step, with any arriving gas far away. An imaginary wavenumber is from DFT's curvature along a direction that the optimiser's model gave, so its size is a lower limit. Stiff vibrations are the harmonic ones above 1300 cm⁻¹, of the atoms around the reacting bonds alone. Atoms' moments are Hirshfeld's. A slab's gap and edges are those of the whole thin slab at its k-points, surface states and underside included, so they aren't the material's own. Those points omit Γ, so they can overstate even the slab's gap, and serve only to compare states. Where a molecule has no bound empty level, its LUMO is a state of its box. The dipole is the whole cell's, and is positive where its positive end is on top.", "in_order": [{"state": "the surface before the step", "is": "a minimum", "energy_eV": 0.0, "lengths_Å": {"N126–H125": 2.82, "Ga3–H125": 1.56, "Ga6–N126": 2.08}, "stiff_vibrations_per_cm": [1543, 1944, 3428, 3522], "bonded_neighbours_Å": {"Ga3": "H125 1.56, N15 1.98, N13 1.98, N17 1.99", "Ga6": "N16 1.93, N17 1.94, N20 2.02, N126 2.08", "H125": "Ga3 1.56", "N126": "H128 1.02, H127 1.02, Ga6 2.08, Ga1 2.10"}, "bader_charges_e": {"Ga3": 1.51, "Ga6": 1.65, "H125": -0.4, "N126": -1.29}, "gap_eV": {"r²SCAN+rVV10": 3.17, "HSE06-D3(BJ)": 4.04}, "band_edges_from_the_vacuum_eV": {"r²SCAN+rVV10": {"highest_filled": -6.73, "lowest_empty": -3.56}, "HSE06-D3(BJ)": {"highest_filled": -7.24, "lowest_empty": -3.2}}, "dipole_e_Å": 0.9}, {"state": "the path's start", "is": "a minimum", "energy_eV": 0.21, "lengths_Å": {"N126–H125": 3.01, "Ga3–H125": 1.54, "Ga6–N126": 1.85}, "other_bonds_since_the_reactants": "Ga1–N126 parted"}, {"state": "the saddle", "is": "a saddle", "energy_eV": 1.53, "lengths_Å": {"N126–H125": 1.43, "Ga3–H125": 1.81, "Ga6–N126": 1.93}, "angles_deg": {"Ga3–H125–N126": 140, "Ga6–N126–H125": 96}, "imaginary_wavenumber_per_cm": 1195, "stiff_vibrations_per_cm": [1551, 3465, 3562], "bonded_neighbours_Å": {"Ga3": "H125 1.81, N15 2.09, N13 2.10, N17 2.10", "Ga6": "N17 1.93, N126 1.93, N16 1.97, N20 1.98", "H125": "Ga3 1.81", "N126": "H128 1.02, H127 1.02, Ga6 1.93"}, "bader_charges_e": {"Ga3": 0.96, "Ga6": 1.69, "H125": 0.1, "N126": -1.2}, "gap_eV": {"r²SCAN+rVV10": 1.39, "HSE06-D3(BJ)": 2.0}, "dipole_e_Å": 0.9, "other_bonds_since_the_reactants": "Ga1–N126 parted"}, {"state": "the path's end", "is": "a minimum", "energy_eV": 1.04, "lengths_Å": {"N126–H125": 1.03, "Ga3–H125": 2.74, "Ga6–N126": 2.04}, "stiff_vibrations_per_cm": [1618, 1628, 3227, 3450, 3542], "bonded_neighbours_Å": {"Ga3": "N13 2.18, N15 2.18, N17 2.19", "Ga6": "N17 1.89, N20 1.95, N16 1.95, N126 2.04", "H125": "N126 1.03", "N126": "H128 1.02, H127 1.02, H125 1.03, Ga6 2.04"}, "bader_charges_e": {"Ga3": 0.63, "Ga6": 1.68, "H125": 0.43, "N126": -1.18}, "gap_eV": {"r²SCAN+rVV10": 1.2, "HSE06-D3(BJ)": 1.73}, "dipole_e_Å": 1.07, "other_bonds_since_the_reactants": "Ga1–N126 parted"}, {"state": "the surface after the step", "is": "a minimum", "bonded_neighbours_Å": {"Ga3": "N17 1.99, N13 2.02, N15 2.03", "Ga6": "N17 1.99, N16 2.02, N20 2.03"}, "bader_charges_e": {"Ga3": 1.12, "Ga6": 1.12}, "moments_muB": {"cell": 0.0, "Ga3": -0.52, "Ga6": 0.52}, "gap_eV": {"r²SCAN+rVV10": 1.23, "HSE06-D3(BJ)": 1.72}, "band_edges_from_the_vacuum_eV": {"r²SCAN+rVV10": {"highest_filled": -5.26, "lowest_empty": -4.04}, "HSE06-D3(BJ)": {"highest_filled": -5.43, "lowest_empty": -3.71}}, "dipole_e_Å": 0.64}, {"state": "the leaving gas", "is": "a molecule of NH₃", "lengths_Å": {"N126–H125": 1.01}, "stiff_vibrations_per_cm": [1668, 1670, 3474, 3592, 3593], "bonded_neighbours_Å": {"H125": "N126 1.01", "N126": "H127 1.01, H128 1.01, H125 1.01"}, "bader_charges_e": {"H125": 0.35, "N126": -1.05}, "homo_lumo_gap_eV": {"r²SCAN+rVV10": 6.23, "HSE06-D3(BJ)": 6.76}}]}, "structures": {"about": "Positions in Å of the reacting groups and the atoms that hold them, with the vacuum along +z. The slab is periodic in its plane, so two bonded atoms may be printed a cell apart. The minima and saddles are r²SCAN+rVV10's.", "the path's start": "Ga3 0.93 1.63 16.48; Ga6 3.69 3.18 16.41; N13 1.85 0.01 15.74; N15 -0.93 1.59 15.71; N16 4.69 1.62 15.68; N17 1.85 3.22 15.72; N20 4.65 4.81 15.75; H125 0.80 1.62 18.01; N126 3.61 2.69 18.20; H127 4.48 2.70 18.71; H128 2.89 3.13 18.77", "the saddle": "Ga3 0.97 1.64 16.66; Ga6 3.66 3.21 16.33; N13 1.84 -0.02 15.72; N15 -0.91 1.59 15.76; N16 4.66 1.62 15.72; N17 1.85 3.27 15.67; N20 4.66 4.82 15.75; H125 2.10 2.12 18.00; N126 3.29 2.88 18.20; H127 4.01 2.40 18.74; H128 2.97 3.67 18.75", "the path's end": "Ga3 0.96 1.61 16.82; Ga6 3.69 3.23 16.24; N13 1.84 -0.04 15.72; N15 -0.94 1.59 15.75; N16 4.66 1.62 15.73; N17 1.87 3.27 15.71; N20 4.67 4.84 15.73; H125 2.87 2.60 18.52; N126 3.70 3.16 18.28; H127 4.54 2.70 18.63; H128 3.61 4.06 18.73"}, "notes_on_the_results": {"doubts": ["As relaxed, the surface differs from the surface as it was built and described: it has gained 1 Ga–N bond.", "The search met a form of the surface 0.21 eV below the one that it began from, and energies count from the lower. A state that doesn't share that form may be too high by about as much."]}, "run_times": ["relaxations with the learned potential PET-MAD and D3(BJ) (128 atoms): 185 s on 8 vCPUs (AMD EPYC).", "search for the step's paths with the learned potential PET-MAD and D3(BJ) (128 atoms): 793 s on 16 vCPUs (Intel Xeon).", "r²SCAN+rVV10 relaxation in our DFT code, with the learned potential PET-MAD choosing the steps, 5 runs (124 to 128 atoms): 125 to 488 s each on 16 vCPUs (AMD EPYC, Intel Xeon).", "r²SCAN+rVV10 single point in our DFT code, with a search for lower electronic states, 9 runs (124 to 128 atoms): 165 to 398 s each on 16 vCPUs (AMD EPYC, AMD EPYC 9R45, Intel Xeon, Intel Xeon 6975P-C).", "r²SCAN+rVV10 search for saddles and their ends in our DFT code, with the learned potential PET-MAD choosing the steps (128 atoms): 1,393 s on 16 vCPUs (AMD EPYC).", "r²SCAN+rVV10 relaxation of a molecule in our DFT code, with the learned potential PET-MAD choosing the steps (4 atoms): 20 s on 8 vCPUs (AMD EPYC).", "r²SCAN+rVV10 single point of a molecule in our DFT code, with a search for lower electronic states (4 atoms): 27 s on 8 vCPUs (AMD EPYC).", "rev-vdW-DF2 single point of a molecule in our DFT code, with a search for lower electronic states (4 atoms): 14 s on 8 vCPUs (AMD EPYC).", "RPBE single point of a molecule in our DFT code, with a search for lower electronic states (4 atoms): 8 s on 8 vCPUs (AMD EPYC).", "HSE06-D3(BJ) single point of a molecule in our DFT code, with a search for lower electronic states (4 atoms): 14 s on 8 vCPUs (AMD EPYC).", "rev-vdW-DF2 single point in our DFT code, with a search for lower electronic states (128 atoms): 83 s on 16 vCPUs (AMD EPYC).", "RPBE single point in our DFT code, with a search for lower electronic states (128 atoms): 166 s on 16 vCPUs (Intel Xeon).", "HSE06-D3(BJ) single point in our DFT code, with a search for lower electronic states (128 atoms): 36 s on one H100.", "rev-vdW-DF2 single points on 3 structures in our DFT code, with a search for lower electronic states (128 atoms): 1,116 s on 16 vCPUs (Intel Xeon).", "RPBE single points on 3 structures in our DFT code, with a search for lower electronic states (128 atoms): 525 s on 16 vCPUs (Intel Xeon).", "HSE06-D3(BJ) single points on 3 structures in our DFT code, with a search for lower electronic states (128 atoms): 89 s on one H100.", "r²SCAN+rVV10 force constants by finite differences in our DFT code, 4 runs (124 to 128 atoms): 964 to 3,886 s each on 16 vCPUs (AMD EPYC, Intel Xeon).", "r²SCAN+rVV10 force constants by finite differences in our DFT code (4 atoms): 63 s on 8 vCPUs (AMD EPYC)."]}